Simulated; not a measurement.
{"formula": "Ca2CrSbO6", "space_group": "P2_1/c", "property": "magnetic ground state among collinear orders", "method": {"name": "r²SCAN+U (U = 1 eV on Cr)", "program": "dft", "known_error": "On oxides and halides with a U in our tests, it told rightly whether a magnet has a net moment or is an antiferromagnet in 158 of 184, missed measured ordered moments by 0.3 μB on average, and gave an order to 10 of 11 that really have none."}, "notes": ["The moments are spins alone, and a site's is that within a sphere whose radius is about 0.4 of its atom's shortest bond.", "The values with spin–orbit coupling rest on a further run, with no atom moved and the spins started along c. All the others leave it out.", "In our tests on oxides, the gap in r²SCAN with a U missed measured ones by 0.5 eV on average, and was about as often too wide as too narrow."], "caution": "Some of these results are doubtful; see the notes after them.", "values": {"magnetic_order": "ferromagnetic", "kind_of_order_is_decided_in_this_method": true, "net_moment_μB_per_formula_unit": 3.0, "magnetisation_T": 0.3, "site_moments_μB": {"Cr": 2.44}, "with_spin_orbit": {"sizes_of_spin_moments_μB": {"Cr": 2.44}, "net_spin_moment_μB_per_formula_unit": 3.0}, "without_it_on_the_same_k_points": {"sizes_of_spin_moments_μB": {"Cr": 2.44}, "net_spin_moment_μB_per_formula_unit": 3.0}, "list_of_orders": [{"order": "parallel spins", "energy_meV_per_magnetic_atom": 0}, {"order": "spins opposed in half of the Cr–Cr pairs at 5.40 Å, none at 5.44 Å and none at 5.52 Å", "energy_meV_per_magnetic_atom": 1.2}, {"order": "spins opposed in none of the Cr–Cr pairs at 5.40 Å, half at 5.44 Å and none at 5.52 Å", "energy_meV_per_magnetic_atom": 2.0}, {"order": "spins opposed in all of the Cr–Cr pairs at 5.40 Å, none at 5.44 Å and none at 5.52 Å", "energy_meV_per_magnetic_atom": 2.5}]}, "measured": ["Measured: ordered moment 2.564 μB (for Cr, 2 K, neutron powder diffraction).", "Measured: saturation moment per atom 0.236 μB (powder, 5 K, magnetometry)."], "structure": {"cell": {"a": 5.403, "b": 5.518, "c": 9.385, "beta": 124.92}, "sites": [["Ca", "4e", 0.2375, 0.0485, 0.7493], ["Cr", "2a", 0, 0, 0], ["Sb", "2d", 0.5, 0, 0.5], ["O", "4e", 0.1593, 0.2044, 0.4542], ["O", "4e", 0.2506, 0.7074, 0.4528], ["O", "4e", 0.3403, 0.0266, 0.251]], "relaxed_in": "r²SCAN+U (U = 1 eV on Cr)", "starting_structure": "a calculated one from the Open Quantum Materials Database"}, "ground_state": {"method": "r²SCAN+U", "program": "dft", "energy_above_hull_meV_per_atom": 0}, "notes_on_the_results": {"notes": ["By their coarse meshes of k-points, the list's energies can be several meV off.", "This is the lowest state found from ten collinear starts. The list's distances and energies, per Cr, are from rougher runs with fewer k-points, on the structure relaxed from parallel spins. With the full k-points, and relaxed only where that promised a gain, the best other state of short period lies 2.5 meV per Cr higher. An order that turns over less often, as with two layers up and two down, lies closer to parallel spins, at +1.3 meV per Cr with the full k-points, but isn't counted as the best other state. The list leaves out further states, from +2.8 up."]}}